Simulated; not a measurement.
{"series": "Guests put into the same voids of amorphous Ru₈₀P₂₀, in which only the guest changes", "guest": "Li", "host": "amorphous Ru₈₀P₂₀", "what": "One extra Li atom, put in turn into each cell's roomiest void and the roomiest that lies 4.5 Å or more from that, and the lowest way that was found out of the place in which it comes to rest. That can be the site of a host atom, which it has pushed away. These are single hops, often uphill or with neighbours moving too, and not a path across the film.", "method": "Plane-wave PAW DFT in our DFT code, in neutral cells at the host's own lattice, with a Gaussian smearing of 0.1 eV and no vibrational terms. r²SCAN relaxed the atoms to about 0.025 eV/Å, and ran climbing-image elastic bands to 0.06, at the one k-point (¼, ¼, ¼) and without the program's default test that a top has only one unstable direction. Its energies are single points with a search for lower electronic states, on a shifted 2×2×2 mesh, with a smooth cutoff centred on 510 eV, and are extrapolated to no smearing. PBEsol and RPBE have the same structures, scaled to the host's volume in that functional, with no relaxation or search of their own, so a very low barrier can come out negative. They start from r²SCAN's state, or for a foreign guest from V to Ni afresh, with a moment on it.", "search": "The learned potential PET-MAD-S 1.6 let the guest fall, up to six times, to any lower state that it found within 2 Å or behind a barrier under 0.3 eV. It then pulled it in up to 16 directions until it rested in a well 2 Å or more away, and relaxed up to six of those paths. r²SCAN ran up to four of the lowest. From r²SCAN's start, another learned potential then made bands to up to 32 points around the guest, and r²SCAN ran up to three of the lowest. Where r²SCAN met a lower start, both searches proposed again from there, for up to six rounds in all. r²SCAN's lowest band from the last start that moves the guest 1.8 Å or more is given, with any that ends in a well preferred.", "definitions": "The solution energy is the cell's with the guest, less the host's and that of an atom of the guest's element. Where the host relaxed to a lower state once the guest was taken out, that state is the reference (host_settled_by_eV). The barrier is the path's top over its start, and the top over the element is the sum of those two. Any settling of the glass along the path counts in its top and end. An element's reference is its crystal, relaxed in each functional: body-centred cubic Li. A rate is (kT/h) exp(−barrier/kT), with that prefactor assumed, for a guest that is already at the start. It ignores the hop back, and so is no rate of diffusion. Neighbours lie within 0.45 Å of the sum of the two covalent radii. Charges and volumes are Bader's, and are null where the program warned of unstable basins at or beside the guest, and for Be, whose charges proved erratic. Moments are Hirshfeld's, and in a host that is otherwise no magnet a small one on the cell alone may be an artefact. atoms_near lists those within 3.6 Å of the guest, by their x, y and z from it in Å. band is at the one k-point, and gives each image's distance of the guest from its start in Å, and its energy in eV. Of the other bands, an unfinished one was usually stopped as too high, so its top is no saddle, and one to no well ends under 0.05 eV below its top. band's_warnings are the program's own codes. estimated_change_at_a_relaxed_volume_eV comes from the pressures and the bulk modulus, and isn't included in any value.", "lab_check": "This missed its check. In 16 scored cases in Pd–Cu–Si and Fe–Ni–B glasses, the main method's mean barrier was on average 58% from the measured activation energy of diffusion (as tabulated by Faupel et al., Rev. Mod. Phys., 2003), and too low in all, where our mark was 25%. So these single hops' barriers and rates shouldn't be taken for those of long-range diffusion. Changes between guests in one glass were off by a mean of 0.84 eV, or 95% of their measured size, and 29 of the 45 over 0.3 eV had the right sign. No solution energy was checked.", "known_errors": "Sites differ, so in nitrides and carbides a case's mean solution energy has a standard error of about 0.24 eV (34% of its typical size), and its mean barrier one of 0.23 eV (18%). In other hosts those are 0.16 eV (26%) and 0.18 eV (16%). A missed path leaves a barrier too high, and a missed site leaves a solution energy too high and usually its barrier too low. A settling of the glass that no run exposed counts as binding, and leaves a solution energy too low. The later rounds of the search lowered the first round's top by over 0.1 eV in 161 of 791 voids. In 5% of hops the motion across the top is chiefly the host's, so the barrier of the guest's own step may differ. In 15 cases, a search twice as hard from another seed moved 90 solution energies by a mean of 0.24 eV (31% of their mean size): 22 down and 14 up by over 0.1 eV, and at worst by 2.0. It moved 88 barriers by a mean of 0.29 eV (22% of their mean size): 22 down and 24 up by over 0.1 eV, and at worst by 2.5. It moved those 15 cases' mean barriers by a mean of 0.16 eV (12% of their mean size). Going from the one k-point to the mesh moved 1309 barriers of voids and vacancies by a mean of 0.05 eV (5% of their mean size), and a 3×3×3 mesh then moved 16 voids' barriers by a mean of 0.02 eV (1% of their mean size). VASP's r²SCAN, on the same structures, differed from 23 barriers by a mean of 0.005 eV (0.5% of their mean size). The test of a top's order left 13 voids' barriers unchanged, 12 of them in metallic glasses. Three more, in trial cells of nitrides, gave no comparison, as the repeat found a lower start. No larger cell was tried.", "the_host": {"cells": "3 periodic cells with no surface, chosen from four or five for a low energy and no strong Bragg peak, though so small a cell can be partly ordered or demixed. Learned potentials quenched them from the melt (NEP89, under 1 GPa, at about 2 and 40 K/ps). The learned PET-MAD-S 1.6 annealed each briefly and kept whichever of 500 or more local disturbances, swaps of unlike atoms among them, lowered it, and r²SCAN relaxed it to about zero stress. Such a glass can still settle further, and a deposited film can be more porous, less pure or crystalline.", "atoms_in_a_cell": {"P": 20, "Ru": 80}, "in_r²SCAN_without_spin": {"density_g_cm3": 10.66, "one_cell's_rough_bulk_modulus_GPa": 290, "states_at_the_Fermi_level_per_eV_and_atom": 0.82, "mean_Bader_charges_e": {"P": -0.18, "Ru": 0.04}}}, "over_the_voids": {"solution_energy_eV": {"count": 6, "mean": {"r²SCAN": -0.08, "PBEsol": -0.08, "RPBE": -0.05}, "r²SCAN's_range": [-0.4, 0.38], "r²SCAN's_standard_error": 0.11, "methods'_agreement_beyond_0.05_eV": {"on_each_member's_sign": {"agree": 6, "disagree": 0}, "on_each_pair's_order": {"agree": 13, "disagree": 0, "too_close_to_tell": 2}}}, "barrier_eV": {"count": 6, "mean": {"r²SCAN": 1.24, "PBEsol": 1.35, "RPBE": 1.17}, "r²SCAN's_range": [0.72, 1.9], "r²SCAN's_standard_error": 0.17, "methods'_agreement_beyond_0.05_eV": {"on_each_member's_sign": {"agree": 6, "disagree": 0}, "on_each_pair's_order": {"agree": 13, "disagree": 0, "too_close_to_tell": 2}}}, "top_over_the_element_eV": {"count": 6, "mean": {"r²SCAN": 1.16, "PBEsol": 1.27, "RPBE": 1.12}, "r²SCAN's_range": [1.67], "r²SCAN's_standard_error": 0.16, "methods'_agreement_beyond_0.05_eV": {"on_each_member's_sign": {"agree": 6, "disagree": 0}, "on_each_pair's_order": {"agree": 14, "disagree": 0, "too_close_to_tell": 1}}}}, "voids": [{"cell": 1, "solution_energy_eV": {"r²SCAN": 0.08, "PBEsol": 0.15, "RPBE": 0.17}, "barrier_eV": {"r²SCAN": 0.72, "PBEsol": 0.89}, "top_over_the_element_eV": {"r²SCAN": 0.8, "PBEsol": 1.04, "RPBE": 0.85}, "end_over_start_eV": {"PBEsol": 0.16}, "log10_of_the_hop's_rate_per_s": {"100 °C": {"r²SCAN": 3.2, "PBEsol": 0.9, "RPBE": 3.7, "spread": 2.8}, "400 °C": {"r²SCAN": 7.8, "PBEsol": 6.5, "RPBE": 8.1, "spread": 1.6}}, "in_r²SCAN": {"start's_distance_from_the_void_Å": 0.2, "at_the_start": {"neighbours": {"P": {"count": 2, "shortest_Å": 2.24, "mean_Å": 2.48}, "Ru": {"count": 8, "shortest_Å": 2.31, "mean_Å": 2.44}}, "charge_e": 0.8, "volume_Å³": 2.4, "moment_μB": 0.0, "atoms_near": "P -1.30 0.94 -1.57; Ru 1.33 -1.88 -0.17; Ru -0.57 -1.24 1.93; Ru -1.92 1.24 0.78; Ru 0.67 1.32 1.92; Ru 1.00 -0.09 -2.26; Ru -1.16 -1.46 -1.64; Ru 0.22 2.44 -0.55; Ru 2.50 0.57 -0.23; P 1.92 -0.56 1.83; P -0.39 -3.25 0.00; P -1.46 0.47 3.11; Ru -3.46 -0.55 -0.44"}, "host_atoms_displaced_over_1_Å_at_the_start": {"Ru": 1}, "rise_in_the_cell's_pressure_on_insertion_GPa": 2.14, "estimated_change_at_a_relaxed_volume_eV": {"solution_energy": -0.07, "barrier": -0.07}, "at_the_top": {"neighbours": {"P": {"count": 2, "shortest_Å": 2.25, "mean_Å": 2.42}, "Ru": {"count": 8, "shortest_Å": 2.31, "mean_Å": 2.48}}, "charge_e": 0.81, "volume_Å³": 2.4, "moment_μB": 0.0, "atoms_near": "P -1.38 0.84 -1.57; Ru 1.15 -1.95 -0.46; Ru -0.56 -1.35 1.84; Ru 0.22 2.34 -0.60; Ru -2.02 1.18 0.73; Ru 1.30 1.12 1.78; Ru 0.81 -0.23 -2.39; P 1.75 -1.07 1.58; Ru -1.27 -1.56 -1.71; Ru 2.53 0.61 -0.57; P -1.46 0.38 3.01; P -0.51 -3.35 -0.03"}, "moving_most_across_the_top": "Ru, 2.5 Å from the guest", "at_the_end": {"neighbours": {"P": {"count": 3, "shortest_Å": 2.45, "mean_Å": 2.49}, "Ru": {"count": 9, "shortest_Å": 2.45, "mean_Å": 2.75}}, "charge_e": 0.84, "volume_Å³": 2.8, "moment_μB": 0.0}, "jump_Å": 2.25, "neighbours_left_behind": 4, "other_atoms_that_moved_over_1_Å": ["Ru 2.1", "Ru 1.5", "Ru 1.1"], "band": [[0.0, 0.0], [0.0, 0.0], [0.1, 0.22], [0.1, 0.66], [0.3, 0.57], [0.7, 0.54], [1.2, 0.61], [1.4, 0.57], [2.1, 0.31], [2.2, 0.22], [2.2, 0.07]], "other_bands'_tops_eV": ["1.34 (to no well)", "1.57 (unfinished)", "1.74 (unfinished)", "2.02 (unfinished)", "2.14 (unfinished)"], "proposed_paths_that_gave_no_band": 1, "moved_with_spin": false, "rise_in_the_cell's_pressure_from_start_to_top_GPa": 0.92}}, {"cell": 1, "solution_energy_eV": {"r²SCAN": -0.4, "PBEsol": -0.36, "RPBE": -0.37}, "barrier_eV": {"r²SCAN": 1.42, "PBEsol": 1.43, "RPBE": 1.36}, "top_over_the_element_eV": {"r²SCAN": 1.02, "PBEsol": 1.07, "RPBE": 0.99}, "end_over_start_eV": {"r²SCAN": 1.22, "PBEsol": 1.23, "RPBE": 1.24}, "log10_of_the_hop's_rate_per_s": {"100 °C": {"r²SCAN": -6.3, "PBEsol": -6.4, "RPBE": -5.5, "spread": 0.9}, "400 °C": {"r²SCAN": 2.5, "PBEsol": 2.4, "RPBE": 3.0, "spread": 0.6}}, "in_r²SCAN": {"start's_distance_from_the_void_Å": 0.7, "at_the_start": {"neighbours": {"P": {"count": 2, "shortest_Å": 2.37, "mean_Å": 2.41}, "Ru": {"count": 9, "shortest_Å": 2.36, "mean_Å": 2.58}}, "charge_e": 0.82, "volume_Å³": 2.6, "moment_μB": 0.0, "atoms_near": "Ru -0.19 2.12 -1.03; P 0.25 -2.33 0.36; P 1.12 1.93 0.99; Ru -1.73 -1.67 -0.56; Ru -0.76 -1.14 2.06; Ru 1.58 -1.42 -1.38; Ru 2.30 0.88 -0.65; Ru -1.24 1.68 1.53; Ru -0.42 0.11 -2.64; Ru 2.01 -1.05 1.48; Ru -2.59 0.74 -0.91; P -2.92 -0.25 1.16; Ru 1.25 0.97 3.09"}, "host_atoms_displaced_over_1_Å_at_the_start": {"Ru": 3}, "rise_in_the_cell's_pressure_on_insertion_GPa": 1.8, "estimated_change_at_a_relaxed_volume_eV": {"solution_energy": -0.05, "barrier": -0.05}, "at_the_top": {"neighbours": {"P": {"count": 2, "shortest_Å": 2.27, "mean_Å": 2.32}, "Ru": {"count": 8, "shortest_Å": 2.31, "mean_Å": 2.55}}, "charge_e": 0.81, "volume_Å³": 2.5, "moment_μB": 0.0, "atoms_near": "P 0.02 -2.12 0.82; Ru -1.82 -0.59 1.29; Ru 1.72 -0.71 -1.38; P 1.49 1.72 0.64; Ru 0.13 1.97 -1.31; Ru -0.99 1.82 1.32; Ru -1.54 -1.71 -1.02; Ru 2.09 -1.12 1.25; Ru -2.35 0.75 -1.24; Ru -0.27 0.01 -2.97; Ru 1.45 1.02 2.84"}, "moving_most_across_the_top": "Ru, 2.3 Å from the guest", "at_the_end": {"neighbours": {"P": {"count": 3, "shortest_Å": 2.26, "mean_Å": 2.35}, "Ru": {"count": 6, "shortest_Å": 2.27, "mean_Å": 2.47}}, "charge_e": 0.81, "volume_Å³": 2.4, "moment_μB": 0.0}, "jump_Å": 2.22, "neighbours_left_behind": 6, "other_atoms_that_moved_over_1_Å": ["Ru 1.5", "P 1.5", "Ru 1.2", "Ru 1.1"], "band": [[0.0, 0.0], [0.1, 0.24], [0.0, 1.0], [0.3, 1.44], [0.4, 1.23], [1.4, 1.44], [2.2, 1.32]], "band's_warnings": ["neb_end_point"], "other_bands'_tops_eV": ["1.60", "1.96 (unfinished)", "2.03 (unfinished)", "2.18 (unfinished)", "2.22 (unfinished)", "2.24 (unfinished)"], "moved_with_spin": false, "rise_in_the_cell's_pressure_from_start_to_top_GPa": 0.73}}, {"cell": 2, "solution_energy_eV": {"r²SCAN": -0.22, "PBEsol": -0.26, "RPBE": -0.19}, "barrier_eV": {"r²SCAN": 1.9, "PBEsol": 2.22, "RPBE": 1.75}, "top_over_the_element_eV": {"r²SCAN": 1.67, "PBEsol": 1.95, "RPBE": 1.56}, "end_over_start_eV": {"r²SCAN": 1.33, "PBEsol": 1.58, "RPBE": 1.22}, "log10_of_the_hop's_rate_per_s": {"100 °C": {"r²SCAN": -12.7, "PBEsol": -17.0, "RPBE": -10.7, "spread": 6.3}, "400 °C": {"r²SCAN": -1.0, "PBEsol": -3.4, "RPBE": 0.0, "spread": 3.4}}, "in_r²SCAN": {"start's_distance_from_the_void_Å": 0.6, "at_the_start": {"neighbours": {"P": {"count": 3, "shortest_Å": 2.3, "mean_Å": 2.52}, "Ru": {"count": 8, "shortest_Å": 2.35, "mean_Å": 2.58}}, "charge_e": 0.82, "volume_Å³": 2.6, "moment_μB": 0.0, "atoms_near": "P 0.66 0.99 -1.97; Ru -1.68 -0.49 1.58; Ru 1.85 -1.44 -0.45; Ru -1.72 0.38 -1.63; Ru 1.09 -0.41 2.19; Ru 2.22 1.37 -0.19; P 0.93 1.84 1.62; P -2.18 1.43 0.41; Ru -0.09 -2.43 1.07; Ru -0.33 2.69 -0.25; Ru 0.26 -1.18 -2.75; P -0.10 -2.82 -1.25; Ru -2.31 -2.21 -0.48; P 3.14 -0.39 1.20; Ru -1.28 2.08 2.51"}, "host_atoms_displaced_over_1_Å_at_the_start": {}, "rise_in_the_cell's_pressure_on_insertion_GPa": 1.18, "estimated_change_at_a_relaxed_volume_eV": {"solution_energy": -0.02, "barrier": -0.12}, "at_the_top": {"neighbours": {"P": {"count": 1, "shortest_Å": 2.31, "mean_Å": 2.31}, "Ru": {"count": 10, "shortest_Å": 2.32, "mean_Å": 2.7}}, "charge_e": 0.82, "volume_Å³": 2.7, "moment_μB": 0.0, "atoms_near": "P 1.84 -1.38 -0.23; Ru -0.86 -1.60 1.44; Ru -0.01 2.17 -0.84; Ru -0.72 -0.10 -2.52; Ru 1.87 0.28 -1.85; Ru -2.25 0.83 1.38; Ru 0.16 1.08 2.55; Ru 0.24 -2.40 -1.43; Ru -2.46 0.84 -1.08; Ru 1.72 -0.88 2.05; Ru -2.33 -1.70 -1.05; P -0.38 2.89 1.27; P 2.33 2.42 -0.91; Ru 3.44 0.28 0.45"}, "moving_most_across_the_top": "P, 4.4 Å from the guest", "at_the_end": {"neighbours": {"P": {"count": 1, "shortest_Å": 2.35, "mean_Å": 2.35}, "Ru": {"count": 10, "shortest_Å": 2.41, "mean_Å": 2.69}}, "charge_e": 0.83, "volume_Å³": 2.8, "moment_μB": 0.0}, "jump_Å": 2.83, "neighbours_left_behind": 7, "other_atoms_that_moved_over_1_Å": ["Ru 1.8", "Ru 1.2"], "band": [[0.0, 0.0], [0.1, 0.27], [0.2, 0.68], [0.2, 1.02], [0.2, 1.46], [0.8, 1.65], [1.6, 1.77], [2.2, 1.73], [2.6, 1.78], [2.7, 1.73], [2.8, 1.44]], "other_bands'_tops_eV": ["2.12 (unfinished)", "2.15 (unfinished)", "2.50 (unfinished)"], "moved_with_spin": false, "rise_in_the_cell's_pressure_from_start_to_top_GPa": 1.94}}, {"cell": 2, "solution_energy_eV": {"r²SCAN": 0.38, "PBEsol": 0.4, "RPBE": 0.42}, "barrier_eV": {"r²SCAN": 1.18, "PBEsol": 1.24, "RPBE": 1.03}, "top_over_the_element_eV": {"r²SCAN": 1.55, "PBEsol": 1.64, "RPBE": 1.45}, "end_over_start_eV": {"r²SCAN": 1.03, "PBEsol": 1.09, "RPBE": 0.93}, "log10_of_the_hop's_rate_per_s": {"100 °C": {"r²SCAN": -3.0, "PBEsol": -3.8}, "400 °C": {"r²SCAN": 4.3, "PBEsol": 3.9, "RPBE": 5.4, "spread": 1.5}}, "in_r²SCAN": {"start's_distance_from_the_void_Å": 0.2, "at_the_start": {"neighbours": {"P": {"count": 3, "shortest_Å": 2.3, "mean_Å": 2.42}, "Ru": {"count": 7, "shortest_Å": 2.28, "mean_Å": 2.47}}, "charge_e": 0.81, "volume_Å³": 2.4, "moment_μB": 0.0, "atoms_near": "Ru -2.03 0.98 -0.35; Ru 1.52 -1.63 -0.55; P -0.59 0.39 2.19; P 0.43 2.09 -0.95; Ru -0.06 0.05 -2.40; Ru 1.73 0.57 1.61; Ru -0.46 -1.85 1.53; P -0.66 -2.07 -1.46; Ru -0.32 2.42 1.17; Ru 2.37 0.78 -1.15; Ru -2.58 -1.96 -0.23; Ru -2.78 -0.46 1.92"}, "host_atoms_displaced_over_1_Å_at_the_start": {}, "rise_in_the_cell's_pressure_on_insertion_GPa": 1.57, "estimated_change_at_a_relaxed_volume_eV": {"solution_energy": -0.03, "barrier": -0.07}, "at_the_top": {"neighbours": {"P": {"count": 2, "shortest_Å": 2.47, "mean_Å": 2.56}, "Ru": {"count": 8, "shortest_Å": 2.16, "mean_Å": 2.61}}, "charge_e": 0.82, "volume_Å³": 2.6, "moment_μB": 0.0, "atoms_near": "Ru 0.65 1.55 1.36; Ru -0.09 -1.41 -1.70; Ru -1.90 -1.41 0.57; P -1.92 0.85 1.30; Ru 1.01 1.14 -1.95; Ru 0.56 -2.44 0.83; P 2.03 -1.49 -0.86; Ru -0.64 -0.41 2.73; P -0.84 2.35 -1.46; Ru 2.91 0.48 -0.18; Ru 2.10 -0.33 2.37; Ru -2.99 1.24 -0.87; Ru -1.56 3.00 0.62; Ru -1.40 0.36 -3.13"}, "moving_most_across_the_top": "the guest", "at_the_end": {"neighbours": {"P": {"count": 2, "shortest_Å": 2.44, "mean_Å": 2.55}, "Ru": {"count": 8, "shortest_Å": 2.14, "mean_Å": 2.49}}, "charge_e": 0.81, "volume_Å³": 2.5, "moment_μB": 0.0}, "jump_Å": 2.06, "neighbours_left_behind": 5, "other_atoms_that_moved_over_1_Å": [], "band": [[0.0, 0.0], [0.2, 0.28], [0.2, 0.53], [0.7, 0.83], [1.6, 1.16], [2.0, 1.14], [2.1, 0.98]], "other_bands'_tops_eV": ["1.02 (to no well)", "1.28 (to no well)", "1.31 (unfinished)", "1.33 (unfinished)", "2.11 (unfinished)"], "moved_with_spin": false, "rise_in_the_cell's_pressure_from_start_to_top_GPa": 1.17}}, {"cell": 3, "solution_energy_eV": {"PBEsol": -0.32, "RPBE": -0.23}, "barrier_eV": {"PBEsol": 1.03, "RPBE": 0.87}, "top_over_the_element_eV": {"PBEsol": 0.71, "RPBE": 0.64}, "end_over_start_eV": {"PBEsol": 0.16, "RPBE": -0.03}, "log10_of_the_hop's_rate_per_s": {"100 °C": {"r²SCAN": 0.1, "PBEsol": -1.0}, "400 °C": {"r²SCAN": 6.1, "PBEsol": 5.5, "RPBE": 6.6}}, "in_r²SCAN": {"start's_distance_from_the_void_Å": 0.3, "at_the_start": {"neighbours": {"P": {"count": 1, "shortest_Å": 2.31, "mean_Å": 2.31}, "Ru": {"count": 9, "shortest_Å": 2.34, "mean_Å": 2.54}}, "charge_e": 0.82, "volume_Å³": 2.5, "moment_μB": 0.0, "atoms_near": "P -1.03 2.04 0.36; Ru 0.65 -2.17 -0.61; Ru 0.81 -1.14 1.97; Ru -0.97 1.25 -1.84; Ru 1.33 2.04 -0.27; Ru -1.88 -0.39 1.68; Ru -1.98 -1.43 -0.80; Ru 2.63 -0.50 -0.01; Ru 0.11 1.51 2.23; Ru 1.45 -0.07 -2.30; P -0.74 -0.89 -2.61; P -0.89 -2.51 1.06; P 2.30 0.93 1.72; Ru -3.18 1.19 0.09"}, "host_atoms_displaced_over_1_Å_at_the_start": {}, "rise_in_the_cell's_pressure_on_insertion_GPa": 1.15, "estimated_change_at_a_relaxed_volume_eV": {"solution_energy": -0.02, "barrier": -0.04}, "at_the_top": {"neighbours": {"P": {"count": 2, "shortest_Å": 2.35, "mean_Å": 2.4}, "Ru": {"count": 8, "shortest_Å": 2.39, "mean_Å": 2.71}}, "charge_e": 0.83, "volume_Å³": 2.8, "moment_μB": 0.0, "atoms_near": "P -0.02 2.28 -0.55; Ru -1.46 1.25 1.42; Ru -1.18 -1.20 -1.75; Ru 2.06 -0.70 1.11; P 0.33 -2.41 0.25; Ru 1.53 -1.65 -1.46; Ru 1.24 1.98 1.34; Ru -2.18 1.50 -1.04; P -1.67 -0.85 2.27; Ru 0.38 0.23 3.06; Ru 0.03 1.45 -2.73; Ru -3.30 -0.91 -0.36; Ru -1.94 -2.69 0.95; Ru 2.27 2.29 -1.32; Ru 0.26 -2.34 2.59"}, "moving_most_across_the_top": "the guest", "at_the_end": {"neighbours": {"P": {"count": 3, "shortest_Å": 2.56, "mean_Å": 2.6}, "Ru": {"count": 9, "shortest_Å": 2.53, "mean_Å": 2.78}}, "charge_e": 0.85, "volume_Å³": 3.0, "moment_μB": 0.0}, "jump_Å": 2.46, "neighbours_left_behind": 5, "other_atoms_that_moved_over_1_Å": ["Ru 2.6"], "band": [[0.0, 0.0], [0.1, 0.12], [0.3, 0.73], [0.3, 1.01], [1.0, 1.04], [1.4], [1.7, 1.02], [1.9, 0.93], [2.1, 0.6], [2.4, 0.19], [2.5, 0.04]], "other_bands'_tops_eV": ["1.10", "1.81 (unfinished)", "1.89 (unfinished)", "1.91 (unfinished)", "1.97 (unfinished)"], "moved_with_spin": false, "rise_in_the_cell's_pressure_from_start_to_top_GPa": 0.94}}, {"cell": 3, "took_the_site_of_a_host_atom": "Ru", "solution_energy_eV": {"r²SCAN": -0.06, "PBEsol": -0.07, "RPBE": -0.11}, "barrier_eV": {"r²SCAN": 1.28, "PBEsol": 1.29, "RPBE": 1.32}, "top_over_the_element_eV": {"r²SCAN": 1.22, "PBEsol": 1.21, "RPBE": 1.21}, "end_over_start_eV": {"r²SCAN": -0.18, "PBEsol": -0.21, "RPBE": -0.12}, "log10_of_the_hop's_rate_per_s": {"100 °C": {"r²SCAN": -4.4, "PBEsol": -4.5, "RPBE": -5.0, "spread": 0.6}, "400 °C": {"r²SCAN": 3.5, "PBEsol": 3.5, "RPBE": 3.2, "spread": 0.3}}, "in_r²SCAN": {"start's_distance_from_the_void_Å": 2.1, "at_the_start": {"neighbours": {"P": {"count": 1, "shortest_Å": 2.56, "mean_Å": 2.56}, "Ru": {"count": 10, "shortest_Å": 2.53, "mean_Å": 2.73}}, "charge_e": 0.84, "volume_Å³": 3.0, "moment_μB": 0.0, "atoms_near": "Ru 0.83 1.67 1.71; P -2.16 0.90 -1.05; Ru 0.82 -2.13 -1.23; Ru -1.03 -0.65 -2.32; Ru -1.65 1.91 0.88; Ru 1.16 -0.97 2.21; Ru -0.36 1.89 -1.95; Ru -1.72 -2.19 -0.31; Ru 2.83 -0.10 0.24; Ru 1.83 0.51 -2.12; Ru -1.18 0.20 2.78; P -1.28 -1.92 1.97; Ru -3.15 -0.39 1.02; P 2.32 -2.49 0.76; Ru 0.25 -3.38 1.09"}, "host_atoms_displaced_over_1_Å_at_the_start": {"P": 1, "Ru": 2}, "rise_in_the_cell's_pressure_on_insertion_GPa": 1.9, "estimated_change_at_a_relaxed_volume_eV": {"solution_energy": -0.05, "barrier": 0.02}, "at_the_top": {"neighbours": {"P": {"count": 2, "shortest_Å": 2.55, "mean_Å": 2.57}, "Ru": {"count": 8, "shortest_Å": 2.24, "mean_Å": 2.54}}, "charge_e": 0.81, "volume_Å³": 2.5, "moment_μB": 0.0, "atoms_near": "Ru 2.08 0.68 -0.47; Ru -0.32 -2.21 -0.30; Ru -1.99 -0.21 1.10; Ru -0.21 2.16 0.80; Ru 0.44 -0.50 -2.34; P 0.20 -1.71 1.88; P 0.57 1.88 -1.69; Ru 0.13 0.42 2.73; Ru -2.47 -0.53 -1.33; Ru 2.21 -1.92 -1.12; Ru 2.53 -0.77 1.92; Ru 2.19 1.90 1.72"}, "moving_most_across_the_top": "the guest", "at_the_end": {"neighbours": {"P": {"count": 2, "shortest_Å": 2.42, "mean_Å": 2.53}, "Ru": {"count": 8, "shortest_Å": 2.41, "mean_Å": 2.59}}, "charge_e": 0.82, "volume_Å³": 2.7, "moment_μB": 0.0}, "jump_Å": 2.75, "neighbours_left_behind": 7, "other_atoms_that_moved_over_1_Å": ["Ru 2.6", "P 2.5"], "band": [[0.0, 0.0], [0.1, 0.05], [0.3, 0.17], [0.5, 0.42], [0.6, 0.88], [0.8, 1.16], [1.29], [1.4, 1.32], [2.0, 0.94], [2.6, 0.2], [2.8, 0.03]], "other_bands'_tops_eV": ["2.18", "2.21 (unfinished)", "2.57 (unfinished)", "2.81 (unfinished)", "2.83 (unfinished)"], "moved_with_spin": false, "rise_in_the_cell's_pressure_from_start_to_top_GPa": -0.3}}], "run_times": ["a search for paths on the learned potential PET-MAD-S 1.6 (101 atoms): 4,439 s on 16 vCPUs (AMD EPYC).", "r²SCAN relaxations and elastic bands in our DFT code, for a guest in a void, 18 runs (101 atoms): 42 to 140 s each on one H100.", "searches for saddles and their ends with a learned potential, and not DFT, 9 runs (101 atoms): 86 to 221 s each on one shared H100.", "a search for paths on the learned potential PET-MAD-S 1.6, 3 runs (101 atoms): 1,903 to 2,329 s each on 4 vCPUs (Intel Xeon).", "searches for lower electronic states, and single points in r²SCAN, PBEsol and RPBE, in our DFT code, 7 runs (100 to 101 atoms): 36 to 94 s each on one H100.", "r²SCAN relaxation of an element's crystal in our DFT code (1 atoms): 8 s on 8 vCPUs (AMD EPYC).", "PBEsol relaxation of an element's crystal in our DFT code (1 atoms): 7 s on 8 vCPUs (AMD EPYC).", "RPBE relaxation of an element's crystal in our DFT code (1 atoms): 6 s on 8 vCPUs (AMD EPYC).", "searches for lower electronic states, and single points in r²SCAN, PBEsol and RPBE, in our DFT code, 2 runs (100 atoms): 35 to 36 s each on one H200."]}